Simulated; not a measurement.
{"formula": "Sc8Co2Bi", "space_group": "C2/m", "property": "plasma frequency and Fermi velocity", "method": {"name": "r²SCAN", "program": "The DFT code and BoltzTraP2 26.3.1", "known_error": "In our tests on 28 metals, its plasma frequencies missed the measured ones by 13% in the median and were mostly too high, most of all in the magnets Fe and FeSn, at 1.7 and 2.6 times the measured."}, "notes": ["BoltzTraP2 interpolated the bands from 977 irreducible k-points. The sums over the Fermi surface are at 300 K, without spin–orbit coupling. The plasma frequency is Drude's, unscreened. All electrons are taken to have one mean free path λ, which isn't calculated. Correlations that make electrons heavier are left out.", "These are the figures of the magnetic order that is given, and can change much with that order.", "The remaining notes are on the crystal's structure and ground state.", "r²SCAN puts the magnetic metals Cr, Fe and Co too low in energy beside many of their compounds, so one that has been made can seem unstable, most of all where that element is among its competing phases.", "r²SCAN can give a metal moments that are too large, or that the real one lacks, and can choose the wrong order."], "structure": {"cell": {"a": 8.201, "b": 12.343, "c": 4.886, "beta": 103.13}, "sites": [["Sc", "4g", 0, 0.2535, 0], ["Sc", "4i", 0.394, 0, 0.2041], ["Sc", "8j", 0.2022, 0.1338, 0.5807], ["Co", "4h", 0, 0.31, 0.5], ["Bi", "2a", 0, 0, 0]], "relaxed_in": "r²SCAN", "starting_structure": "a calculated one from the Alexandria database"}, "values": {"plasma_frequency_eV": 1.36, "rms_fermi_velocity_1e5_m_per_s": 1.44, "resistivity_times_mean_free_path_1e-16_ohm_m2": 42.4, "lowest_plasma_frequency_eV": 1.03, "highest_plasma_frequency_eV": 1.68, "resistivity_times_mean_free_path_along_best_axis_1e-16_ohm_m2": 28.6, "resistivity_times_mean_free_path_along_worst_axis_1e-16_ohm_m2": 71.1}, "ground_state": {"method": "r²SCAN", "program": "dft", "energy_above_hull_meV_per_atom": 98, "magnetic_order": "antiferromagnetic"}, "notes_on_the_results": {"notes": ["The plasma frequency is 1.68 eV at 16° from [101], 1.29 at 13° from [10−1] and 1.03 along b, with a root mean square of 1.36. On their own k-mesh, these sums have 0.75 states per eV and atom at the Fermi level.", "The resistivity times λ is 28.6 × 10⁻¹⁶ Ω m² at 15° from [101], 46.0 at 15° from [10−1] and 71.1 along b, with a harmonic mean of 42.4."]}, "run_times": {"this_property": ["r²SCAN single point with band energies, 9 runs (22 atoms, 180 k-points, spin-polarised): from 2.1 min (bands at 145 k-points) to 4.2 min (bands at 382 k-points) on 16 vCPUs, summing to 26 min.", "BoltzTraP2, band interpolation and Boltzmann transport, 4 runs (22 atoms): from 4 s (28 bands, 62 irreducible k-points) to 10 s (30 bands, 977 irreducible k-points) on 4 vCPUs (Intel Xeon), summing to 25 s.", "Together these used 7.0 vCPU-hours."]}}